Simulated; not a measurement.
{"formula": "VO", "space_group": "Pmmn", "property": "the gap and the moments in a hybrid functional", "method": {"name": "a hybrid functional, starting from the crystal as relaxed in r²SCAN+U (U = 1 eV on V)", "program": "dft", "settings": {"hybrid": "B3LYP"}, "run_in": "B3LYP", "as_run": ["The DFT code calculated the crystal as relaxed in r²SCAN+U, with no atom moved and in its magnetic order, in B3LYP, which has 20% exact exchange at every range, with parameters fitted to molecules."], "in_general": "Bands and any moments are made self-consistent in the hybrid from the ground state's magnetic order, with atoms held and without spin–orbit coupling. The less a crystal screens, the more exact exchange it needs. In our tests against 125 nonmagnetic solids' measured gaps, HSE06 was mostly nearer where PBE0 gave under 5 eV, which averaged 0.5 too wide. PBE0 was nearer above. Beyond 6.5 eV both fell short. The DFT code gives the levels and the moments, and our own scripts find the band edges among them.", "caveats": ["Real VO has many of both its V and its O sites empty. This is the ideal structure, with none empty."]}, "notes": ["The DFT code calculated the crystal as relaxed in r²SCAN+U, with no atom moved and in its magnetic order, in B3LYP, which has 20% exact exchange at every range, with parameters fitted to molecules."], "structure": {"origin_choice": 2, "cell": {"a": 3.149, "b": 4.299, "c": 2.958}, "sites": [["V", "2a", 0.25, 0.25, 0.2146], ["O", "2b", 0.25, 0.75, 0.2819]], "relaxed_in": "r²SCAN+U (U = 1 eV on V)", "starting_structure": "a calculated one from the Materials Project"}, "values": {"band_gap_by_B3LYP_in_eV": 3.5}, "notes_on_the_results": {"notes": ["Band gap (B3LYP): 3.50 eV, indirect. The least direct gap is 3.68 eV. That is in the zone of the magnetic cell, which is twice as large as the crystal's primitive cell and folds its bands. r²SCAN+U's own gap is 2.28 eV, and its least direct gap is 2.69 eV.", "Moments in B3LYP: V 2.16 (2.17 before) μB, with a net moment of 0.00 μB per formula unit."]}, "run_times": {"this_calculation": ["B3LYP single point with band energies (8 atoms, 108 k-points, bands at 13 k-points, spin-polarised): 1.8 min on 16 vCPUs (AMD EPYC)."]}}